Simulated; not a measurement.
{"formula": "BiSiTe3", "space_group": "R-3", "property": "surface energy and band edges", "of": {"face": "(1 0 -1 7)", "termination": "Te, with Te (out of SiTe) at 0.91 Å, Si (out of SiTe) at 1.66 Å, BiTe at 1.80 Å and Te at 2.80 Å beneath it as cut"}, "method": {"name": "r²SCAN+rVV10 on a slab, with HSE06 for the band edges that are marked so", "program": "dft", "known_error": "In our tests on ten faces, ionisation energies were on average 0.4 eV off in HSE06 and 0.8 in r²SCAN, and up to 1.1 and 1.7 too low (MgO), and seven faces' affinities 0.3 and 0.4 eV off on average, and up to 0.9 and 1.2; the surface energy is untested."}, "notes": ["Layers, chains or molecules can stay where the learned potential left them, with forces under the limit, so the outer atoms' moves are unsure.", "The cut isn't flat, but goes round some atoms.", "The cut breaks 3.3 Bi–Te (3.16 to 3.17 Å) bonds per nm², for the two new faces together.", "The slab is bare and stoichiometric. A learned potential (PET-OMat) chose its cut and starting positions, from which r²SCAN+rVV10 relaxed it, with its middle held. A reconstruction may have been missed.", "The remaining notes are on the crystal's structure and ground state.", "The ground state's two gaps alone don't show whether spin–orbit coupling has inverted the bands.", "Without spin–orbit coupling, the gap in r²SCAN+rVV10 of a compound of Pb, Bi or Po can be far wider than the real one, as it is in PbTe and Bi₂Te₃.", "With spin–orbit coupling a gap in r²SCAN+rVV10 is usually too narrow, unless the bands are inverted, so it needn't be nearer the real one than the gap without."], "caution": "Some of these results are doubtful; see the notes after them.", "structure": {"cell": {"a": 7.302, "c": 21.84}, "sites": [["Bi", "6c", 0, 0, 0.1671], ["Si", "6c", 0, 0, 0.4471], ["Te", "18f", 0.002, 0.3272, 0.591]], "relaxed_in": "r²SCAN+rVV10", "starting_structure": "a calculated one from the Open Quantum Materials Database", "slab": {"atoms": 60, "thickness_A": 16.8, "surface_cell": {"a": 7.3, "b": 16.85, "gamma": 102.5}}}, "values": {"surface_energy_J_per_m2": 0.3, "ionisation_energy_eV": 5.04, "electron_affinity_eV": 4.01, "ionisation_energy_hse06_eV": 5.18, "electron_affinity_hse06_eV": 3.95, "gap_at_face_eV": 1.02, "tensile_surface_stress_averaged_over_directions_N_per_m": 0.2, "outer_atoms_move_out_from_slab_middle_A": {"Te": -0.05}}, "ground_state": {"method": "r²SCAN+rVV10", "program": "dft", "energy_above_hull_meV_per_atom": 0, "magnetic_order": "none"}, "notes_on_the_results": {"notes": ["The values leave out spin–orbit coupling, which takes the crystal's gap from 1.02 to 0.29 eV, and can move both band edges. If it inverts the bands, the real face may have states that cross the gap."]}, "run_times": {"this_property": ["The learned potential PET-OMat, first guess at the structure, which DFT may not use (10 atoms): 7 s on 4 vCPUs (AMD EPYC).", "The learned potential PET-OMat, screening and relaxations of candidate slabs, 3 runs (at most 128 atoms): from 65 s (1 face) to 5.0 min (14 faces) on 16 vCPUs (AMD EPYC), summing to 7.4 min.", "r²SCAN+rVV10 relaxation in a fixed cell, 6 runs (cell with vacuum): from 17 s (20 atoms, 9 k-points, 4 steps) to 90 s (60 atoms, 3 k-points, 7 steps) on 16 vCPUs, summing to 4.7 min.", "r²SCAN+rVV10 single point, 6 runs: from 15 s (10 atoms, 36 k-points) to 36 s (30 atoms, 2 k-points, cell with vacuum) on 4 vCPUs (Intel Xeon), summing to 2.3 min.", "r²SCAN+rVV10 single point, 6 runs (cell with vacuum): from 13 s (30 atoms, 6 k-points) to 40 s (60 atoms, 6 k-points) on 16 vCPUs, summing to 1.9 min.", "r²SCAN+rVV10 single point with band energies, 3 runs (cell with vacuum): from 30 s (30 atoms, 9 k-points, bands at 8 k-points) to 3.1 min (60 atoms, 6 k-points, bands at 17 k-points) on 16 vCPUs (Intel Xeon), summing to 5.8 min.", "r²SCAN+rVV10 single point with band energies, 2 runs (10 atoms, bands at 1 k-point): 8 s (25 k-points) and 12 s (4×4×4 k-mesh) on 4 vCPUs (Intel Xeon).", "HSE06 single point with band energies (10 atoms, 4×4×4 k-mesh, bands at 2 k-points): 34 s on 16 vCPUs (AMD EPYC).", "HSE06 single point, 3 runs (cell with vacuum): from 23 s (20 atoms, 4 k-points) to 1.8 min (40 atoms, 2 k-points) on 16 vCPUs (Intel Xeon), summing to 3.3 min.", "Together these used 6.5 vCPU-hours.", "These runs were for 3 cuts of its faces together."]}}